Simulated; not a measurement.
{"series": "Responses to fields and strains: AlN with 3n O on anion sites and n cation vacancies, in a cell of 48 formula units, stress-free", "what_changes": "the number n", "about": "These values are gathered from the members' own records, and the series may have further members that aren't given here. A pair of members is compared in the methods that have both. The methods disagree on it if two put it in opposite orders, each by more than any stated margin, and it's otherwise too close to tell if one is within that margin. Signs are counted likewise. A percentage is null where the mean size is within the margin. Agreement between methods doesn't show that they're right.", "quantities": [{"quantity": "the wurtzite phase's static permittivity along c", "methods_and_checks": ["DFT, for one domain at 0 K, from structures that the learned potential PET-MAD proposed. Each functional has its own relaxations. Against measurements, the static permittivity of stress-free cells in r²SCAN+rVV10 had errors of −35 to +15% (9 values) in AlN and its alloys."], "members": [{"member": "n = 0 (Al48N48)", "r²SCAN+rVV10": 9.15, "r²SCAN": 9.17, "PBEsol": 9.79, "LDA": 9.53, "HSE06": 9.15}, {"member": "n = 1 (Al47N45O3)", "r²SCAN+rVV10": 9.19, "r²SCAN": 9.23, "PBEsol": 9.89, "LDA": 9.63, "HSE06": 9.24}, {"member": "n = 2 (Al46N42O6)", "r²SCAN+rVV10": 9.51, "r²SCAN": 9.6, "PBEsol": 10.56, "LDA": 10.22, "HSE06": 9.84}], "agreement": {"margin": 0.05, "all methods": {"on_each_member's_sign": {"agree": 3, "disagree": 0}, "on_each_pair's_order": {"agree": 2, "disagree": 0, "too_close_to_tell": 1}}, "r²SCAN against r²SCAN+rVV10": {"on_each_member's_sign": {"agree": 3, "disagree": 0}, "on_each_pair's_order": {"agree": 2, "disagree": 0, "too_close_to_tell": 1}, "mean_difference": 0.05, "mean_absolute_difference_as_percent_of_the_mean_size": 0.5, "mean_absolute_difference_in_changes_between_members_as_percent_of_their_mean_size": 19.4}, "PBEsol against r²SCAN+rVV10": {"on_each_member's_sign": {"agree": 3, "disagree": 0}, "on_each_pair's_order": {"agree": 2, "disagree": 0, "too_close_to_tell": 1}, "mean_difference": 0.797, "mean_absolute_difference_as_percent_of_the_mean_size": 8.6, "mean_absolute_difference_in_changes_between_members_as_percent_of_their_mean_size": 113.9}, "LDA against r²SCAN+rVV10": {"on_each_member's_sign": {"agree": 3, "disagree": 0}, "on_each_pair's_order": {"agree": 2, "disagree": 0, "too_close_to_tell": 1}, "mean_difference": 0.51, "mean_absolute_difference_as_percent_of_the_mean_size": 5.5, "mean_absolute_difference_in_changes_between_members_as_percent_of_their_mean_size": 91.7}, "HSE06 against r²SCAN+rVV10": {"on_each_member's_sign": {"agree": 3, "disagree": 0}, "on_each_pair's_order": {"agree": 2, "disagree": 0, "too_close_to_tell": 1}, "mean_difference": 0.127, "mean_absolute_difference_as_percent_of_the_mean_size": 1.4, "mean_absolute_difference_in_changes_between_members_as_percent_of_their_mean_size": 91.7}}}, {"quantity": "the wurtzite phase's e33, in C/m²", "methods_and_checks": ["DFT, for one domain at 0 K, from structures that the learned potential PET-MAD proposed. Each functional has its own relaxations. Against measurements, the constants e of stress-free cells in r²SCAN+rVV10 had errors of −13 to +24% (14 values) in AlN and its alloys."], "members": [{"member": "n = 0 (Al48N48)", "r²SCAN+rVV10": 1.51, "r²SCAN": 1.46, "PBEsol": 1.59, "LDA": 1.64, "HSE06": 1.53}, {"member": "n = 1 (Al47N45O3)", "r²SCAN+rVV10": 1.48, "r²SCAN": 1.43, "PBEsol": 1.55, "LDA": 1.6, "HSE06": 1.49}, {"member": "n = 2 (Al46N42O6)", "r²SCAN+rVV10": 1.44, "r²SCAN": 1.4, "PBEsol": 1.52, "LDA": 1.58, "HSE06": 1.46}], "agreement": {"margin": 0.015, "all methods": {"on_each_member's_sign": {"agree": 3, "disagree": 0}, "on_each_pair's_order": {"agree": 3, "disagree": 0}}, "r²SCAN against r²SCAN+rVV10": {"on_each_member's_sign": {"agree": 3, "disagree": 0}, "on_each_pair's_order": {"agree": 3, "disagree": 0}, "mean_difference": -0.0467, "mean_absolute_difference_as_percent_of_the_mean_size": 3.2, "mean_absolute_difference_in_changes_between_members_as_percent_of_their_mean_size": 14.3}, "PBEsol against r²SCAN+rVV10": {"on_each_member's_sign": {"agree": 3, "disagree": 0}, "on_each_pair's_order": {"agree": 3, "disagree": 0}, "mean_difference": 0.0767, "mean_absolute_difference_as_percent_of_the_mean_size": 5.2, "mean_absolute_difference_in_changes_between_members_as_percent_of_their_mean_size": 14.3}, "LDA against r²SCAN+rVV10": {"on_each_member's_sign": {"agree": 3, "disagree": 0}, "on_each_pair's_order": {"agree": 3, "disagree": 0}, "mean_difference": 0.13, "mean_absolute_difference_as_percent_of_the_mean_size": 8.8, "mean_absolute_difference_in_changes_between_members_as_percent_of_their_mean_size": 28.6}, "HSE06 against r²SCAN+rVV10": {"on_each_member's_sign": {"agree": 3, "disagree": 0}, "on_each_pair's_order": {"agree": 3, "disagree": 0}, "mean_difference": 0.0167, "mean_absolute_difference_as_percent_of_the_mean_size": 1.1, "mean_absolute_difference_in_changes_between_members_as_percent_of_their_mean_size": 14.3}}}, {"quantity": "the wurtzite phase's d33 with its plane clamped, in pm/V", "methods_and_checks": ["DFT, for one domain at 0 K, from structures that the learned potential PET-MAD proposed. Each functional has its own relaxations. Against measurements, the constants d of stress-free cells in r²SCAN+rVV10 had errors of −22 to +28% (9 values) in AlN and its alloys."], "members": [{"member": "n = 0 (Al48N48)", "r²SCAN+rVV10": 3.92, "r²SCAN": 3.81, "PBEsol": 4.48, "LDA": 4.43, "HSE06": 4.02}, {"member": "n = 1 (Al47N45O3)", "r²SCAN+rVV10": 4.04, "r²SCAN": 3.92, "PBEsol": 4.63, "LDA": 4.57, "HSE06": 4.13}, {"member": "n = 2 (Al46N42O6)", "r²SCAN+rVV10": 4.13, "r²SCAN": 4.01, "PBEsol": 4.75, "LDA": 4.72, "HSE06": 4.23}], "agreement": {"margin": 0.05, "all methods": {"on_each_member's_sign": {"agree": 3, "disagree": 0}, "on_each_pair's_order": {"agree": 3, "disagree": 0}}, "r²SCAN against r²SCAN+rVV10": {"on_each_member's_sign": {"agree": 3, "disagree": 0}, "on_each_pair's_order": {"agree": 3, "disagree": 0}, "mean_difference": -0.117, "mean_absolute_difference_as_percent_of_the_mean_size": 2.9, "mean_absolute_difference_in_changes_between_members_as_percent_of_their_mean_size": 4.8}, "PBEsol against r²SCAN+rVV10": {"on_each_member's_sign": {"agree": 3, "disagree": 0}, "on_each_pair's_order": {"agree": 3, "disagree": 0}, "mean_difference": 0.59, "mean_absolute_difference_as_percent_of_the_mean_size": 14.6, "mean_absolute_difference_in_changes_between_members_as_percent_of_their_mean_size": 28.6}, "LDA against r²SCAN+rVV10": {"on_each_member's_sign": {"agree": 3, "disagree": 0}, "on_each_pair's_order": {"agree": 3, "disagree": 0}, "mean_difference": 0.543, "mean_absolute_difference_as_percent_of_the_mean_size": 13.5, "mean_absolute_difference_in_changes_between_members_as_percent_of_their_mean_size": 38.1}, "HSE06 against r²SCAN+rVV10": {"on_each_member's_sign": {"agree": 3, "disagree": 0}, "on_each_pair's_order": {"agree": 3, "disagree": 0}, "mean_difference": 0.0967, "mean_absolute_difference_as_percent_of_the_mean_size": 2.4, "mean_absolute_difference_in_changes_between_members_as_percent_of_their_mean_size": 4.8}}}, {"quantity": "the wurtzite phase's thickness coupling kt², in %", "methods_and_checks": ["DFT, for one domain at 0 K, from structures that the learned potential PET-MAD proposed. Each functional has its own relaxations. Against measurements, the coupling of stress-free cells in r²SCAN+rVV10 had errors of −4 to +94% (7 values) in AlN and its alloys."], "members": [{"member": "n = 0 (Al48N48)", "r²SCAN+rVV10": 6.8, "r²SCAN": 6.4, "PBEsol": 7.6, "LDA": 7.9, "HSE06": 7.1}, {"member": "n = 1 (Al47N45O3)", "r²SCAN+rVV10": 6.8, "r²SCAN": 6.4, "PBEsol": 7.6, "LDA": 7.9, "HSE06": 7.0}, {"member": "n = 2 (Al46N42O6)", "r²SCAN+rVV10": 6.6, "r²SCAN": 6.2, "PBEsol": 7.2, "LDA": 7.6, "HSE06": 6.6}], "agreement": {"margin": 0.15, "all methods": {"on_each_member's_sign": {"agree": 3, "disagree": 0}, "on_each_pair's_order": {"agree": 2, "disagree": 0, "too_close_to_tell": 1}}, "r²SCAN against r²SCAN+rVV10": {"on_each_member's_sign": {"agree": 3, "disagree": 0}, "on_each_pair's_order": {"agree": 2, "disagree": 0, "too_close_to_tell": 1}, "mean_difference": -0.4, "mean_absolute_difference_as_percent_of_the_mean_size": 5.9, "mean_absolute_difference_in_changes_between_members_as_percent_of_their_mean_size": null}, "PBEsol against r²SCAN+rVV10": {"on_each_member's_sign": {"agree": 3, "disagree": 0}, "on_each_pair's_order": {"agree": 2, "disagree": 0, "too_close_to_tell": 1}, "mean_difference": 0.733, "mean_absolute_difference_as_percent_of_the_mean_size": 10.9, "mean_absolute_difference_in_changes_between_members_as_percent_of_their_mean_size": null}, "LDA against r²SCAN+rVV10": {"on_each_member's_sign": {"agree": 3, "disagree": 0}, "on_each_pair's_order": {"agree": 2, "disagree": 0, "too_close_to_tell": 1}, "mean_difference": 1.07, "mean_absolute_difference_as_percent_of_the_mean_size": 15.8, "mean_absolute_difference_in_changes_between_members_as_percent_of_their_mean_size": null}, "HSE06 against r²SCAN+rVV10": {"on_each_member's_sign": {"agree": 3, "disagree": 0}, "on_each_pair's_order": {"agree": 2, "disagree": 0, "too_close_to_tell": 1}, "mean_difference": 0.167, "mean_absolute_difference_as_percent_of_the_mean_size": 2.5, "mean_absolute_difference_in_changes_between_members_as_percent_of_their_mean_size": null}}}, {"quantity": "the wurtzite phase's C33, in GPa", "methods_and_checks": ["DFT, for one domain at 0 K, from structures that the learned potential PET-MAD proposed. Each functional has its own relaxations. Against measurements, the stiffness of stress-free cells in r²SCAN+rVV10 had errors of −16 to +14% (19 values) in AlN and its alloys."], "members": [{"member": "n = 0 (Al48N48)", "r²SCAN+rVV10": 384.0, "r²SCAN": 384.0, "PBEsol": 354.0, "LDA": 371.0, "HSE06": 381.0}, {"member": "n = 1 (Al47N45O3)", "r²SCAN+rVV10": 365.0, "r²SCAN": 365.0, "PBEsol": 335.0, "LDA": 351.0, "HSE06": 361.0}, {"member": "n = 2 (Al46N42O6)", "r²SCAN+rVV10": 350.0, "r²SCAN": 349.0, "PBEsol": 320.0, "LDA": 334.0, "HSE06": 345.0}], "agreement": {"margin": 1.5, "all methods": {"on_each_member's_sign": {"agree": 3, "disagree": 0}, "on_each_pair's_order": {"agree": 3, "disagree": 0}}, "r²SCAN against r²SCAN+rVV10": {"on_each_member's_sign": {"agree": 3, "disagree": 0}, "on_each_pair's_order": {"agree": 3, "disagree": 0}, "mean_difference": -0.333, "mean_absolute_difference_as_percent_of_the_mean_size": 0.1, "mean_absolute_difference_in_changes_between_members_as_percent_of_their_mean_size": 2.9}, "PBEsol against r²SCAN+rVV10": {"on_each_member's_sign": {"agree": 3, "disagree": 0}, "on_each_pair's_order": {"agree": 3, "disagree": 0}, "mean_difference": -30.0, "mean_absolute_difference_as_percent_of_the_mean_size": 8.2, "mean_absolute_difference_in_changes_between_members_as_percent_of_their_mean_size": 0.0}, "LDA against r²SCAN+rVV10": {"on_each_member's_sign": {"agree": 3, "disagree": 0}, "on_each_pair's_order": {"agree": 3, "disagree": 0}, "mean_difference": -14.3, "mean_absolute_difference_as_percent_of_the_mean_size": 3.9, "mean_absolute_difference_in_changes_between_members_as_percent_of_their_mean_size": 8.8}, "HSE06 against r²SCAN+rVV10": {"on_each_member's_sign": {"agree": 3, "disagree": 0}, "on_each_pair's_order": {"agree": 3, "disagree": 0}, "mean_difference": -4.0, "mean_absolute_difference_as_percent_of_the_mean_size": 1.1, "mean_absolute_difference_in_changes_between_members_as_percent_of_their_mean_size": 5.9}}}]}